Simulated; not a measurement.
{"property": "migration barrier of a dopant or an impurity", "host": "HfO2", "host_structure": "polar orthorhombic", "guest": "Br", "defect": "interstitial Br", "charge": 1, "unpaired_electrons": 0, "choice_of_charge": "A rough first look in r²SCAN tried the charges +1 and −1. This one was taken as the lowest of those over part of the gap. It needn't be the stable one at a given Fermi level.", "definition": "The highest point of the lowest path that was found on which the guest can travel without end in at least one direction, counted from the defect's lowest form (a form is a relaxed local minimum), at a fixed charge and spin. As for diffusion in equilibrium, the path needn't pass through that form, though a guest that starts there has to get out of it first. The guest may take a host atom's site while that atom stays beside it (within 3.3 Å for the lowest form, unless the path has a lower one, and about 4.7 Å on the way, or 0.3 Å more in the larger cell). It leaves out the energy to form the defect, and any trapping at others.", "method": "Plane-wave PAW DFT in our DFT code, on the host's r²SCAN lattice, with the supercell fixed and all atoms free. Forms were relaxed from many starts and joined by climbing-image elastic bands, in r²SCAN at 420 eV, in 96 sites with one mean-value k-point. The search then went on from its low forms and hops in 288 sites with the Γ point. In all it took 188 relaxations and 150 bands in r²SCAN. r²SCAN's barrier is from single points on the deciding structures, at 520 eV with one mean-value k-point. HSE06's adds to each of those the change from r²SCAN to HSE06 in the 96-site cell, where both relaxed the forms and the bands. HSE06 had no search of its own. The barrier has no spin polarisation. Single points at 420 eV, with the searches' k-points, then tested the lowest form and the highest saddle against r²SCAN's triplet and, if that lay under 2.5 eV above, against a start with opposite spins. Warnings about magnetism can come from those. A charged cell has a uniform background, and no correction, which would nearly cancel in a barrier. There is no zero-point, thermal, spin–orbit or added dispersion term.", "known_errors": "Against measured barriers of interstitials, r²SCAN missed 13 in covalent semiconductors, mostly silicon, by 0.11 eV on average (at worst 0.75 too low); 5 of H, Li and He in TiO₂, SnO₂ and In₂O₃ by 0.42 eV on average (at worst 1.15 too low); and 10 loosely measured ones, most in nitrides, by 0.43 eV on average (at worst 1.15 too low). HSE06 did about as well. None was of a halogen or in HfO₂, ZrO₂ or Al₂O₃, and a measured barrier can include trapping or be along a harder direction. The search can miss a lower form or path. A second one, with other random starts and twice the effort, moved 3 of 97 barriers by over 0.1 eV. VASP, on the same structures, came within 0.02 eV of 18 r²SCAN barriers of closed-shell defects in hosts with a gap, on average, and 0.11 at worst.", "migration_barrier_eV": {"r2SCAN": 1.14, "HSE06": 1.29}, "r2SCAN_barrier_is_for_travel": "along [1 0 0]", "directions": {"about": "These are r²SCAN's as relaxed, and those by extent count from form A. Directions and planes are in the conventional cell, and stand for their equivalents, which together may span more dimensions than one path does. All but the lowest had a lighter search, and so are upper bounds.", "r2SCAN_barriers_by_extent_of_travel_eV": {"along [1 0 0]": 1.14, "within the (0 1 0) plane": 1.45, "in all three dimensions": 2.39}, "if_it_never_rests_on_a_host_site": {"r2SCAN_barrier_eV": 0.54, "from_a_form_whose_r2SCAN_energy_is_eV": 0.6, "which_is": "Br between the sites. Nearest to the guest are 1 O at 1.87 Å and 1 O at 2.11 Å."}}, "path": {"about": "Structures and energies here are r²SCAN's as relaxed, before the final single points, and energies count from form A. A letter stands for all of a form's copies by symmetry, and a hop may be taken either way. Up to five of the lowest forms are listed, with those on the path. Other atoms than those named may lie well off their sites.", "forms": {"A": {"r2SCAN_energy_eV": 0.0, "is": "Br 0.4 Å from a site of O, with a displaced O atom 2.7 Å from it. Nearest to the guest are 3 Hf at 2.45 to 2.59 Å and at least 9 O at 2.63 to 3.01 Å."}, "B": {"r2SCAN_energy_eV": 0.0, "is": "Br 0.4 Å from a site of O, with a displaced O atom 3.0 Å from it. Nearest to the guest are 3 Hf at 2.44 to 2.61 Å and at least 9 O at 2.63 to 3.01 Å."}, "C": {"r2SCAN_energy_eV": 0.45, "is": "Br 0.3 Å from a site of O, with a displaced O atom 2.8 Å from it. Nearest to the guest are 4 Hf at 2.51 to 2.62 Å and at least 8 O at 2.61 to 3.01 Å."}, "D": {"r2SCAN_energy_eV": 0.49, "is": "Br on a site of O, with a displaced O atom 2.6 Å from it. Nearest to the guest are 3 Hf at 2.48 to 2.56 Å and 8 O at 2.59 to 3.05 Å."}, "E": {"r2SCAN_energy_eV": 0.57, "is": "Br 0.4 Å from a site of O, with a displaced O atom 2.9 Å from it. Nearest to the guest are 4 Hf at 2.50 to 2.69 Å and at least 8 O at 2.58 to 2.93 Å."}, "F": {"r2SCAN_energy_eV": 0.6, "is": "Br between the sites. Nearest to the guest are 1 O at 1.87 Å and 1 O at 2.11 Å."}, "G": {"r2SCAN_energy_eV": 0.86, "is": "Br 0.9 Å from a site of O, with a displaced O atom 1.8 Å from it. Nearest to the guest are 1 O at 1.81 Å and 1 O at 2.21 Å."}}, "hops": [{"hop": 1, "between": ["G", "F"], "largest_moves": "Br by 1.4 Å", "r2SCAN_energies_along_it_eV": [0.86, 1.14, 1.0, 0.71, 0.6], "is_the_highest": true}, {"hop": 2, "between": ["G", "F"], "largest_moves": "Br by 1.7 Å", "r2SCAN_energies_along_it_eV": [0.86, 0.94, 1.04, 1.06, 0.9, 0.6]}], "a_sequence_of_hops_that_repeats": [1, 2], "at_the_highest_saddle": "Nearest to the guest are 1 O at 1.84 Å.", "r2SCAN_top_of_the_lowest_path_found_that_passes_through_A_as_relaxed_eV": 1.41}, "r2SCAN_as_relaxed_by_sites_in_the_supercell_eV": {"96": 1.19, "288": 1.14, "96, for the larger cell's form and saddle": 1.17}, "structures": {"about": "The cells are the host's r²SCAN ones. The atoms are those within 4.5 Å of the guest, in Å from it, as r²SCAN relaxed them. The saddle needn't lie beside the lowest form.", "space_group": "Pca2_1 (29)", "conventional_cell_ang": [[5.246, 0.0, 0.0], [0.0, 5.03, 0.0], [0.0, 0.0, 5.059]], "supercell_ang": [[10.493, 0.0, 10.118], [10.493, 0.0, -10.118], [0.0, 15.091, -10.118]], "lowest_form": ["Br 0.00 0.00 0.00", "Hf -0.67 -2.27 0.61", "Hf 2.26 1.07 0.49", "Hf -0.35 1.05 -2.34", "O 1.05 2.26 -0.87", "O -2.57 -0.48 -0.80", "O -2.47 -1.04 0.54", "O -1.58 2.03 -0.94", "O 1.59 0.00 2.36", "O -1.03 -0.96 2.54", "O 2.86 -0.71 -0.27", "O 0.95 -2.75 -0.79", "O 0.87 2.34 1.69", "O -1.81 1.88 1.69", "Hf -0.22 0.88 2.98", "O 1.44 -0.03 -2.81", "O -1.18 -0.73 -2.93", "Hf -0.57 3.28 0.43", "O 0.83 -2.83 1.79", "Hf -3.31 0.95 0.57", "Hf 2.34 -1.73 -2.09", "O -1.76 -3.15 -0.89", "Hf -2.95 -1.85 -2.30", "Hf 2.37 -1.75 3.01", "O -1.87 -3.34 1.79", "O 0.78 2.37 -3.43", "O 3.68 1.97 -0.80", "O -1.87 1.95 -3.44", "O 0.78 -2.71 -3.35", "O 3.51 1.98 1.75", "O -3.75 0.02 2.46"], "highest_saddle": ["Br 0.00 0.00 0.00", "O 0.34 -0.55 -1.72", "O -0.84 -0.64 2.07", "Hf -0.40 -2.32 -0.50", "O -2.20 -0.93 -1.02", "O 1.88 0.14 1.85", "Hf 2.44 1.08 -0.15", "Hf 0.05 1.11 2.48", "O -1.62 1.98 1.00", "O -1.39 1.88 -1.59", "O 1.11 2.44 1.03", "O 1.21 2.13 -1.54", "O 1.01 -2.72 0.95", "Hf -2.99 0.91 -0.31", "O 2.99 -0.70 -0.94", "Hf -0.08 1.02 -3.04", "Hf -0.37 3.29 -0.27", "O 1.25 -2.89 -1.64", "O -1.62 -3.10 0.94", "O -3.49 -0.04 1.53", "Hf 2.60 -1.68 2.28", "Hf -2.66 -1.71 2.28", "O -1.04 -0.64 -3.76", "O 1.70 -0.01 -3.68", "O -1.57 -3.34 -1.73", "Hf 2.53 -1.65 -2.83", "Hf -2.69 -1.73 -2.88", "O 0.48 0.10 4.29", "O -1.43 2.00 3.58", "O 3.74 2.01 1.03"]}, "warnings_in_any_run_including_those_set_aside": {"cutoff_below_recommended": "The cutoff of 420 eV is below the recommended 500 eV.", "changed_orbitals": "An atom's p, d or f electrons moved to other orbitals or atoms between two SCF runs.", "neb_end_point": "The first end point is at least 0.245 eV higher than another geometry on the same side of the energy maximum, so the barrier from this end point is underestimated.", "barrier_in_doubt": "The path is highest at an end point, so it has no barrier, to the accuracy of force_tolerance.", "lost_moment": "An atom or the cell lost its initial magnetic moment."}, "run_times": ["a first look at one charge, with several r²SCAN relaxations side by side, in our DFT code (97 atoms): 288 s on 16 vCPUs (AMD EPYC).", "a stretch of the search, which is many r²SCAN relaxations and elastic bands, in our DFT code, 7 runs (97 to 289 atoms): 2,647 to 6,868 s each on 16 vCPUs (AMD EPYC).", "r²SCAN single point, in our DFT code, 2 runs (97 atoms): 30 to 34 s each on 16 vCPUs (AMD EPYC).", "r²SCAN single point, at the higher cutoff and on the finer mesh, in our DFT code, 3 runs (289 atoms): 193 to 263 s each on 16 vCPUs (AMD EPYC).", "relaxations in r²SCAN and then in HSE06, in our DFT code (97 atoms): 166 s on 16 vCPUs (AMD EPYC).", "elastic bands in r²SCAN and then in HSE06, with their ends' relaxations, in our DFT code, 2 runs (97 atoms): 676 to 737 s each on 16 vCPUs (AMD EPYC).", "HSE06 single point, in our DFT code (97 atoms): 88 s on 16 vCPUs (AMD EPYC).", "r²SCAN single points that test a closed shell against spin-polarised states, in our DFT code (289 atoms): 373 s on 16 vCPUs (AMD EPYC).", "r²SCAN and HSE06 single points that test a closed shell against spin-polarised states, in our DFT code, 2 runs (97 atoms): 343 to 352 s each on 16 vCPUs (AMD EPYC)."]}